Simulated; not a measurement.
{"film": "amorphous Ga₂O₃", "defect": "a doubly ionised oxygen vacancy", "series": "Oxygen vacancies in whole cells of amorphous In–Ga–Zn oxides, from film to film", "method": "Plane-wave PAW DFT in our DFT code, at the one k-point (¼, ¼, ¼) and at the film's own fixed lattice. r²SCAN found the structures, with the middle of a smooth cutoff at 330 eV in the searches and then at 540 eV. HSE06, DD-PBE0 and HISS are single points at those structures, at 510 eV. DD-PBE0 has 1/ε∞ = 0.307 of exact exchange, by the film's calculated ε∞, and HISS is a double range-separated hybrid. An even number of electrons was relaxed without spin, and then tested for a lower magnetic state in r²SCAN, but not in the hybrids. \"HSE06, relaxed\" has each structure converged again in HSE06. The search alone was at the k-point (½, ½, ½). A site is named by the metals about its O in the perfect film. A vacancy's site is the O's place that is left over when all O are matched to those by the least movement. The vacancy was relaxed at every O, and again with each near O halfway into it. Further starts came from a learned potential, which relaxed nine hard shakes at every O, and annealed the 16 lowest sites for 16 ps at up to 900 K. The neutral vacancy was relaxed at every O and about the lowest ionised forms, with metals drawn together, but had no anneal of its own, which may raise the level. A neutral form counts only if it keeps its electrons, though one that gives them to the conduction band may lie lower. A minimum or a hop wasn't kept if its atoms that move over 0.5 Å (16 or more, for a neutral form) form a chain across the cell, and so join their own images. A glass can relax for good when it's disturbed. So at low or limiting minima the defect was undone and the film relaxed, and any gain of over 0.05 eV was added back there, and at each minimum that is nearer to that film than to the first. That test can miss a gain, so a low site may still owe some of its depth to one. It can also find a gain that a form hadn't taken, which puts that form too high. A vacancy's O was put back in its own place and in other holes, 24 of them for the lowest sites. A minimum's chain across the cell was counted from the first film. But once the search had ended, up to two refused minima of charge +2 were tested further, if they lay over 0.05 eV under the lowest and had no chain as counted from a film that had relaxed for good. Each was kept if it stayed that low after more tests for a gain, and also after allowing for its change against plain vacancies in a cell four times as large. A gain that those tests found was also added back at any kept minimum that is nearer to its film than to every earlier one. The table's energies are r²SCAN single points at 540 eV on the search's structures. An O's lowest minimum may also be one that the search for hops came upon, and the low sites were searched hardest. The cell's lowest were relaxed again at 540 eV. A linear fit of ours, of the hybrids' energies to interatomic distances, then picked any further minima of charge +2 that a hybrid might put under the lowest, and up to three of those were converged too. One was passed over if it lay in another relaxed film, or if its own or a neighbour's undoing showed a gain in r²SCAN, or by that fit one of over half its depth in a hybrid. No value is the fit's. A formation energy has the Fermi level at the same method's conduction edge, with the atoms at rest, counts O from ½O₂ and H from ½H₂, and has Kumagai and Oba's correction for a charge's images, as the mean over the cell's converged structures at that charge. The level is the Fermi level at which the lowest forms that were found at the two charges tie, wherever they lie in the cell. It's counted from that edge, so one in the gap is negative. Lengths, charges and harmonic wavenumbers are r²SCAN's. In, Ga and Zn count as bonded to O within 2.65, 2.35 and 2.5 Å, and to H within 2.45, 2.2 and 2.25. A bond to O is broken or made if it passes that by 0.15 Å on both sides.", "film's_making": "The film is modelled by 8 cubic, periodic and stoichiometric cells of 180 atoms, with no surface and no hydrogen of their own. A learned potential cooled each from a melt, at 10 K/ps from 1,900 to 700 K, at no pressure. r²SCAN relaxed the cells to zero pressure, though a cube keeps a shear stress of about 1 GPa, and aged them: it put a vacancy (neutral, and +2) or a proton at each O, or a hydride beside each metal atom, relaxed, undid that and relaxed again, and kept any form that was over 0.04 eV lower with no O–O or metal–metal bond. A wider search can still find lower ones. A sputtered or ALD film isn't made so, and its structure may differ.", "known_errors": "In six cells of different compositions, r²SCAN's search for the ionised vacancy went on with more starts at every O, about 65% more hops and a longer anneal at 1,000 K, which lowered the lowest site in two, by 0.05 and 0.15 eV (2 and 10% of the long-range barrier). None of those cells was of lowered density. A minimum that is nearer to several relaxed films than to the first takes the greatest of their gains, which may be too much. At the search's own sites every method takes r²SCAN's gain, which the lowest has in about a third of the cells. Some of a site's depth in a hybrid may be a gain of the film's that r²SCAN lacks. The remaining tests were of defects at single sites in such films. Forms in five compositions were relaxed again in cells eight times as large, in r²SCAN at the lower cutoff and with no new search. Some bare vacancies then gave their electrons to the band, and fell by 0.4 to 1.5 eV (30% of r²SCAN's gap or more), so the small cell can hold forms that a film wouldn't. They were all three neutral ones whose filled level lay within 0.3 eV of the conduction edge, three of 13 from there to 0.7, and seven of nine at +1 within 0.6, but none of 13 deeper forms. With electrons kept at the defect, 39 levels moved by 0.05 eV (root mean square; 4% of that gap), and 81 formation energies by 0.06, but 20 others, in which more than five atoms move over 0.5 Å, by 0.18 (15%). At the same structures, 16 r²SCAN levels differed in VASP by 0.04 eV, and 40 formation energies by 0.07 (root mean squares; 3 and 5% of the gap). From each method's conduction edge, 29 levels lay on average 0.57 eV higher in r²SCAN than in the RPA with G₀W₀'s edge, and 0.40 higher in HSE06 (19 and 14% of G₀W₀'s gap). DD-PBE0's and HISS's differed from the RPA's by 2 and 5% of it (root mean squares), though their gaps are 17% wider.", "lab_check": "We found no measured thermodynamic level or formation energy of this defect in an amorphous film, so those and their trends with composition are unchecked. In crystalline ZnO, each method makes the vacancy deep, with no stable +1 charge, as is observed. Its filled level's depth there was 32% (1.0 eV) less than its absorption peak's energy in HSE06, which misses our bar of 0.8 eV, and 9 to 11% less in DD-PBE0 and HISS. With no bar set, 53 neutral vacancies' filled levels in amorphous InGaZnO₄ were compared with the mean optical depths of states in two sorts of transistor, which were put down to vacancies only by comparison with DFT. On average HSE06's were 17 and 31% too shallow, DD-PBE0's 36 and 13% too deep, and HISS's within 15%. HSE06's gap of amorphous InGaZnO₄ is 21% under measured ones, and DD-PBE0's and HISS's are 8 to 9% over.", "cell": {"name": "cell 1", "atoms": "Ga72 O108", "side_Å": 12.95, "film's_density_g/cm³": 5.26, "defects_per_cm³": "5e+20"}, "table_in_r²SCAN": {"columns": "the O that was taken out and its metals; after a plain relaxation, the O whose place is vacant, the furthest move of an atom in Å and the energy; and the energy of the lowest minimum that was found with the first O's place vacant. Energies are in eV, over the table's lowest.", "rows": ["72 Ga3 72 1.3 1.50 1.50", "73 Ga3 73 0.8 2.64 2.64", "74 Ga3 74 1.0 2.02 2.02", "75 Ga3 75 0.8 1.29 1.07", "76 Ga3 76 1.2 1.45 1.41", "77 Ga3 77 1.0 0.55 0.55", "78 Ga4 169 1.9 1.30 1.69", "79 Ga3 79 0.5 0.77 0.77", "80 Ga3 80 1.3 1.69 1.69", "81 Ga3 81 1.0 1.70 1.70", "82 Ga3 82 0.6 2.45 2.29", "83 Ga4 83 1.8 1.95 1.86", "84 Ga3 84 1.1 2.02 1.97", "85 Ga3 85 0.9 2.07 1.76", "86 Ga3 86 1.1 1.05 0.98", "87 Ga3 87 1.8 0.02 0.00", "88 Ga4 155 2.5 0.55 1.29", "89 Ga3 89 1.1 3.39 3.39", "90 Ga3 90 0.9 2.06 1.29", "91 Ga3 91 0.7 2.17 1.88", "92 Ga3 92 1.3 1.78 1.78", "93 Ga3 93 0.8 3.04 2.48", "94 Ga3 94 0.8 1.20 0.99", "95 Ga3 86 1.5 1.05 1.77", "96 Ga3 96 1.3 2.58 2.58", "97 Ga3 79 1.6 0.93 1.23", "98 Ga3 106 1.5 1.40 1.70", "99 Ga3 99 1.0 1.61 1.16", "100 Ga3 100 0.8 2.29 2.09", "101 Ga3 101 1.2 2.90 2.90", "102 Ga3 128 2.7 0.77 2.41", "103 Ga3 103 0.6 2.63 2.63", "104 Ga3 104 0.7 3.43 2.86", "105 Ga3 105 1.6 0.36 0.25", "106 Ga4 106 1.1 0.85 0.66", "107 Ga2 107 1.4 1.53 1.51", "108 Ga3 108 0.7 2.74 2.74", "109 Ga3 109 1.1 1.70 1.70", "110 Ga3 110 1.1 2.05 1.81", "111 Ga3 111 1.0 1.55 1.44", "112 Ga3 112 1.1 0.90 0.90", "113 Ga3 113 1.4 1.21 0.70", "114 Ga3 114 0.4 2.64 2.01", "115 Ga3 160 1.6 1.66 none", "116 Ga3 116 1.4 1.92 1.92", "117 Ga3 117 0.9 1.61 1.61", "118 Ga3 118 1.0 1.12 1.12", "119 Ga3 119 1.0 3.67 3.67", "120 Ga3 120 0.6 2.50 2.50", "121 Ga3 121 0.8 0.51 0.49", "122 Ga3 122 0.8 0.87 0.87", "123 Ga3 123 0.8 3.38 3.38", "124 Ga3 124 1.4 0.97 0.81", "125 Ga3 77 1.9 1.11 none", "126 Ga3 126 1.0 3.02 3.02", "127 Ga4 127 0.7 1.89 1.57", "128 Ga3 128 1.2 0.77 0.63", "129 Ga3 121 2.6 0.49 none", "130 Ga3 130 1.4 2.58 2.58", "131 Ga3 131 1.1 1.83 1.43", "132 Ga3 132 1.2 1.57 1.39", "133 Ga3 133 0.5 2.60 2.27", "134 Ga3 155 1.8 0.55 0.56", "135 Ga3 135 1.0 0.98 0.86", "136 Ga3 136 1.2 1.73 1.73", "137 Ga3 128 2.6 0.77 2.47", "138 Ga3 138 0.7 1.31 1.10", "139 Ga3 139 0.9 1.37 1.37", "140 Ga3 140 1.0 2.54 2.54", "141 Ga3 141 1.3 2.23 2.23", "142 Ga3 142 1.1 2.45 1.72", "143 Ga4 143 0.8 2.75 1.40", "144 Ga3 155 2.4 0.58 1.16", "145 Ga3 122 1.6 1.22 1.74", "146 Ga3 146 0.5 1.38 1.18", "147 Ga3 147 0.9 1.96 1.73", "148 Ga3 148 0.8 2.44 2.18", "149 Ga3 149 1.0 0.40 0.30", "150 Ga3 146 1.7 2.26 2.44", "151 Ga3 151 1.5 1.02 0.83", "152 Ga3 152 1.0 3.76 3.76", "153 Ga3 153 1.6 2.54 2.54", "154 Ga3 154 1.4 2.09 2.09", "155 Ga3 155 0.8 0.58 0.10", "156 Ga3 156 1.1 1.07 0.50", "157 Ga3 157 0.5 2.94 2.83", "158 Ga3 158 0.8 1.23 1.23", "159 Ga4 159 0.6 1.46 1.45", "160 Ga3 160 0.9 1.29 1.29", "161 Ga3 161 1.2 2.02 2.02", "162 Ga3 162 0.9 2.75 2.75", "163 Ga3 165 2.1 1.05 1.81", "164 Ga3 164 0.9 2.34 1.55", "165 Ga3 128 1.3 0.77 0.87", "166 Ga3 166 0.6 1.81 1.81", "167 Ga4 167 0.4 1.37 1.15", "168 Ga3 118 2.4 1.95 3.28", "169 Ga3 169 0.7 1.30 1.30", "170 Ga3 170 0.8 3.19 3.04", "171 Ga3 112 1.5 1.16 1.90", "172 Ga3 172 0.8 2.53 2.53", "173 Ga3 173 1.2 2.00 1.90", "174 Ga3 174 1.2 2.89 2.89", "175 Ga3 175 0.7 1.52 1.41", "176 Ga4 176 1.1 1.38 1.38", "177 Ga3 117 2.1 1.61 2.86", "178 Ga3 94 2.0 0.99 1.47", "179 Ga3 179 1.3 2.40 1.63"], "after_a_plain_relaxation": {"mean_eV": 1.74, "standard_deviation_eV": 0.82, "mean_by_metals_eV": {"Ga4": "1.50 at 9 sites", "Ga3": "1.76 at 98 sites"}}}, "cell's_gap_eV": {"r²SCAN": 2.5, "HSE06": 3.66, "DD-PBE0": 4.97, "HISS": 4.72, "HSE06, relaxed": 3.69}, "lowest_at_charge_+2": [{"site": "O 87 (Ga3)", "its_metals_in_the_perfect_film_(and_how_many_O_each_has)": "Ga at 1.83 Å (4 O), Ga at 1.88 Å (6 O), Ga at 2.05 Å (6 O)", "film's_change": {"furthest_move": "Ga by 1.76 Å", "move_over_0.5_Å": "2 Ga and 4 O", "bonds_broken": "4 Ga–O", "bonds_made": "2 Ga–O"}, "atoms_within_3.5_Å_xyz": "Ga 1.76 -0.70 0.86; Ga 0.68 0.94 -1.95; O 2.02 -0.03 -1.15; O 0.28 -1.17 2.08; O 1.69 1.28 1.16; O -1.16 1.08 -2.20; O 1.48 -2.32 -0.12; O -2.53 1.37 0.07; Ga -2.79 0.42 -1.52; O 1.44 2.62 -1.32; O 0.14 -1.59 -3.01; O -2.49 -1.33 -1.91; Ga 0.72 -2.89 -1.75; Ga -0.83 -0.35 3.36", "formation_energy_eV": {"r²SCAN": 3.42, "HSE06": 3.68, "DD-PBE0": 4.81, "HISS": 4.68, "HSE06, relaxed": 3.72}}, {"site": "O 87 (Ga3)", "its_metals_in_the_perfect_film_(and_how_many_O_each_has)": "Ga at 1.83 Å (4 O), Ga at 1.88 Å (6 O), Ga at 2.05 Å (6 O)", "film's_change": {"furthest_move": "Ga by 1.78 Å", "move_over_0.5_Å": "1 Ga and 2 O", "bonds_made": "1 Ga–O"}, "atoms_within_3.5_Å_xyz": "Ga 1.80 -0.74 0.92; Ga 0.63 0.61 -2.03; O 2.08 -0.05 -1.06; O 0.26 -1.18 2.06; O 1.84 1.21 1.28; O -1.18 1.14 -2.20; O 1.54 -2.37 -0.05; O -2.54 1.35 0.06; O 0.24 -1.29 -2.75; O 1.41 2.49 -1.29; Ga -2.79 0.41 -1.56; Ga 0.75 -2.81 -1.69; O -2.44 -1.33 -1.95; Ga -0.83 -0.38 3.37", "formation_energy_eV": {"r²SCAN": 3.44, "HSE06": 3.75, "DD-PBE0": 4.91, "HISS": 4.85, "HSE06, relaxed": 3.8}}, {"site": "O 155 (Ga3)", "its_metals_in_the_perfect_film_(and_how_many_O_each_has)": "Ga at 1.86 Å (5 O), Ga at 1.88 Å (5 O), Ga at 1.97 Å (5 O)", "film's_change": {"furthest_move": "Ga by 1.40 Å", "move_over_0.5_Å": "2 Ga and 2 O", "bonds_broken": "4 Ga–O", "bonds_made": "2 Ga–O"}, "atoms_within_3.5_Å_xyz": "O 0.62 0.10 -1.20; Ga -1.14 0.58 -1.60; Ga 1.48 -1.52 -0.83; O 0.22 0.29 2.26; Ga -1.28 1.28 1.65; O -1.96 1.54 -0.25; Ga 2.05 0.36 1.74; O 2.43 -1.06 0.66; O -2.11 -1.02 -1.70; Ga 1.94 1.35 -1.70; O 0.23 -2.87 -0.96; O -2.56 -0.15 1.78; Ga -1.65 -2.72 -1.08; O 2.34 2.11 1.23; O -0.59 3.03 1.41; O -0.61 1.89 -2.78", "formation_energy_eV": {"r²SCAN": 3.52, "HSE06": 3.75, "DD-PBE0": 4.84, "HISS": 4.62, "HSE06, relaxed": 3.79}}], "lowest_at_charge_0,_from_224_starts": [{"site": "O 98 (Ga3)", "trapped_electrons": {"of_the_highest_filled_level": "Ga with 3 O has 22% (and gains 0.68 e), Ga with 3 O has 18% (and gains 0.55 e)", "closest_of_those_metals": "Ga–Ga at 2.42 Å, against 3.42 in the perfect film"}, "film's_change": {"furthest_move": "Ga by 0.94 Å", "move_over_0.5_Å": "3 Ga and 1 O", "bonds_broken": "3 Ga–O", "bonds_made": "4 Ga–O"}, "atoms_within_3.5_Å_xyz": "Ga -0.70 0.22 -0.86; Ga 1.11 -0.09 0.71; O -2.06 -0.69 0.14; O 0.42 -1.12 2.23; O 2.23 -1.43 -0.01; O 1.44 1.47 1.76; O -1.65 1.84 -1.14; Ga -1.34 -1.52 1.90; O -0.98 -0.46 -2.63; O 2.63 1.73 -0.69; O 0.48 2.00 -2.74", "formation_energy_eV": {"r²SCAN": 3.23, "HSE06": 3.09, "DD-PBE0": 3.23, "HISS": 3.54, "HSE06, relaxed": 3.09}}, {"site": "O 177 (Ga3)", "trapped_electrons": {"of_the_highest_filled_level": "Ga with 3 O has 20% (and gains 0.68 e), Ga with 3 O has 17% (and gains 0.57 e)", "closest_of_those_metals": "Ga–Ga at 2.46 Å, against 3.27 in the perfect film"}, "film's_change": {"furthest_move": "Ga by 0.67 Å", "move_over_0.5_Å": "1 Ga"}, "atoms_within_3.5_Å_xyz": "Ga 0.41 0.32 1.20; Ga -1.41 0.89 -0.34; O 1.99 -0.63 0.76; Ga 2.01 -0.58 -1.09; O 1.17 2.10 1.26; O 0.75 -0.97 -2.46; O -1.95 0.09 -1.98; O 2.02 1.23 -1.47; O -0.08 -0.39 2.84; O -3.15 0.55 0.31; Ga -0.65 -0.03 -3.28; Ga 1.93 2.74 -0.34; O -1.64 2.79 -0.99", "formation_energy_eV": {"r²SCAN": 3.33, "HSE06": 3.19, "DD-PBE0": 3.31, "HISS": 3.56, "HSE06, relaxed": 3.19}}], "level_(+2/0)_from_the_conduction_edge_eV": {"r²SCAN": -0.1, "HSE06": -0.3, "DD-PBE0": -0.79, "HISS": -0.54, "HSE06, relaxed": -0.32}, "methods_agree_on_its_sign": true, "notes": ["The defect was undone at 44 minima of charge +2, and gains of up to 0.09 eV were added back at 11 of all 533."], "run_times": ["rough r²SCAN relaxations of a search, in our DFT code, 140 runs (179 to 180 atoms): 8 to 56 s each on one H200.", "relaxations with a learned potential, and not DFT, 2 runs (179 atoms): 117 to 141 s each on one shared H100.", "anneals by molecular dynamics, and relaxations with a learned potential, and not DFT, 2 runs (179 atoms): 364 to 451 s each on one shared H100.", "r²SCAN single points at the search's sites, with the search for lower states, in our DFT code, 7 runs (179 atoms): 71 to 102 s each on one H200.", "r²SCAN relaxation and single point, in our DFT code, 6 runs (179 to 180 atoms): 11 to 22 s each on one H200.", "single points in HSE06, DD-PBE0, HISS, with the search for lower states, in our DFT code, 18 runs (179 to 180 atoms): 34 to 58 s each on one H200.", "HSE06 relaxation and single point, in our DFT code, 6 runs (179 to 180 atoms): 17 to 28 s each on one H200.", "single points in r²SCAN, HSE06, DD-PBE0, HISS, with the search for lower states, in our DFT code (180 atoms): 126 s on one H200.", "single points in HSE06, with the search for lower states, in our DFT code (180 atoms): 99 s on one H200.", "the whole cell's rough r²SCAN force constants, by finite differences, in our DFT code, 15 runs (179 atoms): 115 to 145 s each on one H200.", "r²SCAN saddle search and single point, in our DFT code, 12 runs (179 atoms): 12 to 21 s each on one H200.", "HSE06 saddle search and single point, in our DFT code, 11 runs (179 atoms): 23 to 36 s each on one H200.", "the molecule O₂ in each method, in our DFT code (2 atoms): 46 s on one H200.", "r²SCAN saddle search and single point, in our DFT code (179 atoms): 237 s on 8 vCPUs (AMD EPYC).", "single points in HSE06, DD-PBE0, HISS, with the search for lower states, in our DFT code (179 atoms): 43 s on one H100.", "HSE06 saddle search and single point, in our DFT code (179 atoms): 30 s on one H100.", "the whole cell's rough r²SCAN force constants, by finite differences, in our DFT code (179 atoms): 129 s on one H100."]}